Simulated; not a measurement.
{"formula": "Mg4Te3S", "space_group": "Pmn2_1", "property": "point defect", "of": {"defect": "N on S's site"}, "method": {"name": "r²SCAN+rVV10 supercell at one k-point, searched from several starting structures in PBEsol, corrected for its size, and set against HSE06's band edges", "program": "VASP 6.6.1, with our DFT code for the band edges and the permittivity, and pydefect 0.10.1 for the correction", "known_error": "Twenty-four acceptors' levels were 0.26 eV from measured ones on average, and mostly too deep, and localised holes were up to 0.8 eV too deep; formation energies were 0.5 eV off for Schottky and Frenkel pairs, nearly all in halides, and a like calculation of neutral oxygen vacancies was 0.8 eV off."}, "notes": ["Charges from +1 to −1 were calculated, in a supercell of 48 atoms whose images lie 10.5 Å apart. There, at one mean-value k-point, away from Γ, VASP relaxed nine defect structures with PBEsol, and then, with r²SCAN+rVV10, the best at each charge that the defect held. A relaxation stops, often at its first step in the second functional, once it is predicted to gain under 4 meV more in the first or 8 meV in the second, and that gain is counted. One that runs out of steps may have up to 50 meV left. The size correction (after Kumagai and Oba) uses a static permittivity of 7.1 to 7.6 by axis.", "The remaining notes are on the crystal's structure and ground state.", "The gap in r²SCAN+rVV10 is typically 20 to 30% too narrow, by our tests.", "With spin–orbit coupling a gap in r²SCAN+rVV10 is usually too narrow, so it needn't be nearer the real one than the gap without."], "caution": "Some of these results are doubtful; see the notes after them.", "structure": {"cell": {"a": 8.837, "b": 7.648, "c": 7.172}, "sites": [["Mg", "2a", 0, 0.1335, 0], ["Mg", "2a", 0, 0.8259, 0.4546], ["Mg", "4b", 0.2308, 0.6783, 0.0009], ["Te", "2a", 0, 0.1581, 0.6114], ["Te", "4b", 0.2481, 0.3301, 0.1127], ["S", "2a", 0, 0.8285, 0.1112]], "relaxed_in": "r²SCAN+rVV10", "starting_structure": "a calculated one from the Alexandria database"}, "values": {"host_band_gap_eV": 3.34, "stable_charges": [0, -1], "further_charges_may_be_stable": true, "transition_levels": [{"charges": "0/-1", "above_valence_band_eV": 0.77, "below_conduction_band_eV": 2.57, "kind": "hole localised at the defect"}], "formation_energy_with_fermi_level_at_valence_band_top_eV": {"0": 1.61, "-1": 2.38}, "formation_energy_with_fermi_level_in_mid_gap_eV": 0.71, "growth_for_these_energies": {"favours_the_defect": "most", "chemical_potentials_from_elements_at_0_K_eV": {"N": -1.03, "S": -2.48}, "in_equilibrium_with": ["the phases into which the crystal would decompose, in its place", "N₂ gas at 1000 K and 1 bar", "solid MgS from the Materials Project", "solid Mg₃N₂ from the Materials Project"]}, "unpaired_electrons": {"0": 1, "-1": 0}, "capture_of_a_carrier": {"charge_before": 0, "captures": "electron", "zero_phonon_line_eV": 2.57, "relaxation_energy_eV": 0.86, "mean_phonon_energy_meV": 19, "huang_rhys_factor": 44.6, "classical_barrier_to_nonradiative_capture_eV": 0.85, "emission_peak_if_radiative_eV": 1.71, "emission_width_at_300_K_eV": 0.51}}, "ground_state": {"method": "r²SCAN+rVV10", "program": "our DFT code", "energy_above_hull_meV_per_atom": 28, "magnetic_order": "none"}, "notes_on_the_results": {"notes": ["Aligned by the mean electrostatic potential, HSE06's valence-band top lies 0.30 eV below r²SCAN+rVV10's, and its conduction-band bottom 0.01 eV below r²SCAN+rVV10's, whose gap is 3.05 eV with the supercell's settings. These values leave out spin–orbit coupling, which narrows the ground state's gap by 0.18 eV. Unless it is said below, a deep level stays put while those edges move, so its depth changes by that edge's shift.", "At the level (0/−1) the hole is localised on a pair of Te that were 4.49 Å apart. Its energy is taken from the orbital that it empties, in the distorted cell with that orbital filled, since r²SCAN would spread it out, and moves with the valence-band top from r²SCAN to HSE06. It isn't known whether the defect can turn positive, since no starting structure put a second hole into the first one's distortion.", "At a charge of −1, it has 4 Mg at 2.02 Å, where S had 4 Mg at 2.47 Å. At a charge of 0 the defect has the localised hole. It is shared by two Te, which close from 4.49 to 3.83 Å and hold 53% and 29% of its orbital.", "These energies put the crystal 28 meV per atom above its competing phases of other formulas, which is within the functional's error, so it is taken as level with them, which narrows the chemical potentials' range or fixes them.", "At a charge of 0 the defect can capture an electron from the conduction-band bottom, which frees 2.57 eV. The atoms then move, by 7.3 amu^½ Å in mass-weighted distance, and give 0.86 eV to phonons, so the emission peaks at 1.71 eV. Of that relaxation, 0.12 eV is the correction for the cell's size, mostly for the ions' polarisation beyond it. The motion and its forces are only those within the cell. By the forces that set off that motion, the phonons' mean energy is 19 meV, and so the Huang–Rhys factor is 45. That makes the band 0.30 eV wide at half its height in the cold, and 0.51 eV at 300 K. The two states' parabolas cross 0.85 eV up, which is the classical barrier to capture without light. Any error in HSE06's gap passes into these energies. Stiff modes rule the phonons' mean energy, so the Huang–Rhys factor is a lower bound. In our tests in GaN, this method's emission peaks were 0.15 to 0.9 eV too low.", "At a charge of +1 at least one starting structure didn't settle, or rearranged the whole cell, and is left out.", "N₂ is taken as no richer than at 1000 K and 1 bar, and all else is at 0 K. With the Fermi level less than 0.96 eV below the conduction-band bottom its energy is below zero, so it would form until it had pushed the Fermi level back.", "Only the nearest neighbours are listed, so longer bonds may be left out. HSE06 often makes so wide a gap too narrow, by a few tenths of an eV or, in the widest, by over 2 eV, so levels may lie further from one edge or both than is given, and one just inside the true gap may be missed. The edges' error also passes into the formation energies of charged states, and of those with a shallow or localised carrier.", "The remaining notes are on the crystal's structure and ground state.", "Learned potentials relaxed some other structures of this formula and put them higher, and DFT didn't calculate them, so one may still be lower."]}, "run_times": {"this_property": ["Our DFT code, r²SCAN single point, 2 runs (16 atoms): 15 s (24 k-points) and 38 s (96 k-points) on 4 vCPUs (AMD EPYC).", "Our DFT code, r²SCAN single point with band energies (16 atoms, 24 k-points, bands at 57 k-points): 16 s on 16 vCPUs (AMD EPYC).", "Our DFT code, r²SCAN single point with band energies, 2 runs (16 atoms): 25 s (24 k-points, bands at 11 k-points) and 28 s (54 k-points, bands at 4 k-points) on 4 vCPUs (AMD EPYC).", "Our DFT code, HSE06 single point with band energies (16 atoms, 3×3×3 k-mesh, bands at 3 k-points): 2.4 min on 16 vCPUs (AMD EPYC).", "Our DFT code, r²SCAN DFPT Γ-point phonons, permittivity and Born charges with their ground state (16 atoms, 24 k-points, further k-points of its own for the field's response): 1.7 min on 16 vCPUs (AMD EPYC).", "pydefect, finite-size charge corrections, 18 runs: 2 to 4 s each on 4 vCPUs (AMD EPYC), summing to 48 s.", "Its runs, timed or not, include those on the perfect crystal, and any on an element, but not those behind its hull of competing phases."]}}